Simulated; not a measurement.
{"step": "CH2C(C)CCHCHC* → CCHCHC* + CH2CC*", "face": "Ru(0001)", "about": "Part of a network of reactions for the thermal atomic layer deposition of Ru on itself. The slab was cut from the crystal at rev-vdW-DF2's lattice (a = 2.711, c = 4.276 Å), and is 6.4 Å thick, with its lowest 50% of atoms held. In rev-vdW-DF2's tests of this slab with Cl, CO and an adatom, a finer k-mesh than the energies' moved an energy of adsorption by up to 0.01 eV (0.5%), a wider cell (where the site was the same) by 0.01 eV (0.6%), and more held layers by 0.07 eV (3.3%), where the percentages are of those energies' mean size.", "method": "Plane-wave PAW DFT in our DFT code. rev-vdW-DF2 made the structures and vibrations, from starts that learned potentials proposed, and r²SCAN+rVV10, optB88-vdW and RPBE are single points on those structures. optB88-vdW is close kin to rev-vdW-DF2, so their agreement shows little, and RPBE has no dispersion, so it binds large fragments too weakly. A star marks what is adsorbed. Each fragment is alone in its cell on a clean face, where a film that grows is crowded and rough. Energies are electronic, with no zero-point energy unless they say so. The slab is Ru64, with its lowest 32 atoms held, in a cell of 1.02 nm² by 22.5 Å, with a dipole correction. Its k-mesh is 2×2 shifted for structures and 3×3 shifted for energies, which are extrapolated from a Gaussian smearing of 0.2 eV. Each energy had a search for lower electronic states. rev-vdW-DF2's also tested for a magnet, and the other methods have spin only where it found one. Wavenumbers are with the slab held still, so by the reduced mass the stretch of a bond to one of its atoms is too low, by up to about half where that atom is much the lighter. Reactants and products are each at their lowest found, and apart, from runs that aren't among those timed here. Atoms count as bonded within 1.22 times the sum of their covalent radii plus 0.1 Å, and hollows of different stacking aren't told apart.", "search": "The learned potential PET-MAD began 18 scans and 40 guesses with the bonds half made, and refined the lowest, which it also tried at 24 other places. Another learned potential climbed from 32 copies of the lowest tops. DFT tried 1 of the lowest paths, and a lower one may exist. Moves between sites and conformers are taken to be faster than the step. One calculator jumped between all these structures, which is the likely cause of any warning on its trajectory's energy.", "known_errors": ["Against 15 barriers of small molecules on Ru, Rh, Ir and NiAl, derived from measurements (three are those of functionals that match molecular beams, one of them RPBE), the mean absolute error was 0.41 eV (46% of the mean size) in rev-vdW-DF2, 0.50 (55%) in r²SCAN+rVV10, 0.35 (39%) in optB88-vdW and 0.16 (18%) in RPBE. On average rev-vdW-DF2 put the 7 from the gas 0.56 eV (77%) too low, the 5 splittings on the surface 0.29 eV (31%) too low and the 3 recombinations 0.28 eV (22%) too high. In rev-vdW-DF2, 29 differences between them of over 0.2 eV (0.87 on average) were 58% off, and 86% had the right sign. So rev-vdW-DF2 missed our pass mark (0.2 eV and 25%, with differences under 50% off and 85% right in sign). RPBE met it. Trends between faces are barely tested. No measured case had a halogen, a precursor or a large ligand, or was on Mo or a silicide.", "A random 162 steps were searched again on PET-MAD alone, about three times as hard and from another seed. In rev-vdW-DF2 its top was over 0.1 eV lower (about 14% of a typical barrier) in 24, and that much higher in 11. Only 10 of the lower ones were converged saddles that lead to the products, and those were at most 0.5 eV lower.", "As a test of the program alone, VASP made r²SCAN+rVV10 single points on the same structures for 1099 steps of smaller fragments without spin. Its barriers differed from our DFT code's by a mean 0.004 eV (0.6% of their mean size), and by at most 0.03."], "outcome": "The top is a saddle that was converged on DFT's forces, with a negative curvature along its mode. DFT relaxations from its two sides gave the structures before and after it. Those could stop at 0.05 eV/Å, so either may be a shelf and no true minimum.", "top_above_the_reactants_eV": {"rev-vdW-DF2": 0.71, "r²SCAN+rVV10": 0.81, "optB88-vdW": 0.71, "RPBE": 0.55, "range": "0.26 eV, 37% of their mean size (0.10 eV without RPBE)"}, "reaction_energy_eV": {"rev-vdW-DF2": -0.33, "r²SCAN+rVV10": -0.38, "optB88-vdW": -0.29, "RPBE": -0.4, "range": "0.11 eV, 31% of their mean size (0.09 eV without RPBE)", "signs": "agree"}, "rates": {"about": "By transition-state theory, at kT/h over the highest in free energy of the top and the two sides, with no tunnelling, diffusion or count of equivalent paths. Where two fragments meet, a constant is per site, and is to be multiplied by both coverages. The adsorbate's atoms vibrate harmonically on a rigid slab, with imaginary modes and those under 50 cm⁻¹ raised to that, which understates the entropy of what is loosely bound.", "°C": [200, 300, 400], "forward": {"rev-vdW-DF2_zero_point_change_to_the_top_eV": -0.07, "rev-vdW-DF2_prefactor_over_the_top_at_300_°C_per_s": "1.7e+13", "log10_rate_constant_per_s": {"rev-vdW-DF2": [6.3, 7.6, 8.5], "r²SCAN+rVV10": [5.3, 6.8, 7.8], "optB88-vdW": [6.4, 7.6, 8.5], "RPBE": [8.0, 9.0, 9.7], "range": [2.7, 2.2, 1.9], "range_without_RPBE": [1.1, 0.8, 0.7]}}, "backward": {"rev-vdW-DF2_zero_point_change_to_the_top_eV": 0.02, "rev-vdW-DF2_prefactor_over_the_top_at_300_°C_per_s": "4.7e+12", "log10_rate_constant_per_s": {"rev-vdW-DF2": [1.4, 3.4, 4.8], "r²SCAN+rVV10": [-0.1, 2.1, 3.7], "optB88-vdW": [1.8, 3.7, 5.1], "RPBE": [2.3, 4.1, 5.4], "range": [2.4, 2.0, 1.7], "range_without_RPBE": [1.9, 1.6, 1.4]}}}, "in_rev-vdW-DF2": {"apart": {"CH2C(C)CCHCHC*": "C to 3 Ru (×2); C to 1 Ru (×4); C to 2 Ru", "CCHCHC*": "C to 3 Ru (×2); C to 1 Ru (×2)", "CH2CC*": "C to 3 Ru (×2); C to 1 Ru"}, "along_the_path": {"before": {"eV_against_the_top_on_the_structures_mesh": -0.41, "parting_C6–C7_Å": 1.5, "bonded": "C to 3 Ru (×3); C to 1 Ru (×3)"}, "top": {"eV_against_the_top_on_the_structures_mesh": 0.0, "parting_C6–C7_Å": 1.93, "bonded": "C to 3 Ru (×3); C to 1 Ru (×3)"}, "after": {"eV_against_the_top_on_the_structures_mesh": -0.44, "parting_C6–C7_Å": 2.68, "bonded": "C to 3 Ru (×3); C to 1 Ru (×3)"}}, "at_the_top": {"bonds_to_the_slab_Å": {"C1–Ru(s)": [2.0, 2.02, 2.09], "C2–Ru(s)": [2.3], "C4–Ru(s)": [2.31], "C6–Ru(s)": [2.01, 2.08, 2.17], "C7–Ru(s)": [2.2], "C8–Ru(s)": [2.0, 2.01, 2.09]}, "own_bonds_Å": {"C1–C2": 1.43, "C2–C4": 1.47, "C4–C6": 1.43, "C6–C7": 1.93, "C7–C8": 1.42, "C7–C9": 1.34}, "bader_charge_e": -1.42, "bader_charges_e": {"C1": -0.49, "C2": -0.07, "C4": -0.07, "C6": -0.4, "C7": -0.15, "C8": -0.48, "C9": 0.02}, "work_function_eV": {"clean": 5.3, "with_it": 4.6}, "d_band_centre_of_the_bonded_atoms_when_clean_eV": -1.46, "largest_move_of_a_slab_atom_Å": 0.13, "wavenumbers_cm-1": "341i 96 185 240 281 331 348 361 380 448 476 507 512 534 566 617 729 744 816 822 969 994 1045 1110 1156 1248 1326 1389 1592 3040 3054 3056 3144", "structure_Å": "C1 0.00 0.00 1.31; C2 0.57 0.99 2.17; H3 0.00 1.56 2.92; C4 2.04 0.98 2.20; H5 2.58 1.52 2.99; C6 2.60 -0.08 1.42; C7 3.85 -1.34 2.18; C8 4.03 -2.41 1.27; C9 4.07 -1.11 3.48; H10 4.38 -1.93 4.13; H11 3.91 -0.13 3.94; Ru(s) -1.41 -0.77 0.11; Ru(s) 1.34 -0.83 0.05; Ru(s) 0.00 1.65 0.04; Ru(s) 2.69 1.62 0.08; Ru(s) 4.08 -0.68 0.09; Ru(s) 2.62 -3.18 0.07; Ru(s) 5.47 -3.14 0.09"}}, "run_times": ["a search for a fragment's poses with the learned potential PET-MAD (75 atoms): 775 s on 16 vCPUs (AMD EPYC).", "a search for a step's saddles with the learned potential PET-MAD (75 atoms): 967 s on 16 vCPUs (AMD EPYC).", "rev-vdW-DF2 search for a saddle and its ends in our DFT code, with the learned potential PET-MAD choosing the steps (75 atoms): 343 s on 16 vCPUs (AMD EPYC).", "rev-vdW-DF2 relaxation of a slab in our DFT code (64 atoms): 29 s on 16 vCPUs (AMD EPYC).", "rev-vdW-DF2 single point on a slab in our DFT code, with a search for lower electronic states, 3 runs (64 to 75 atoms): 16 to 375 s each on 16 vCPUs (AMD EPYC).", "r²SCAN+rVV10 single point on a slab in our DFT code, with a search for lower electronic states, 2 runs (64 to 75 atoms): 130 to 150 s each on 16 vCPUs (AMD EPYC).", "optB88-vdW single point on a slab in our DFT code, with a search for lower electronic states, 2 runs (64 to 75 atoms): 32 to 78 s each on 16 vCPUs (AMD EPYC).", "RPBE single point on a slab in our DFT code, with a search for lower electronic states, 2 runs (64 to 75 atoms): 24 to 56 s each on 16 vCPUs (AMD EPYC).", "searches for saddles and their ends with a learned potential, and not DFT (75 atoms): 18 s on one shared H100.", "rev-vdW-DF2 force constants of an adsorbate by finite differences in our DFT code, 2 runs (75 atoms): 536 to 700 s each on 16 vCPUs (AMD EPYC)."]}